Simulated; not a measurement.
{"formula": "Mg14NiFeO16", "space_group": "Pmmm", "property": "effective masses", "method": {"name": "r²SCAN+U without spin–orbit coupling or phonons, as the bare bands' conductivity masses, averaged over each edge's carriers at 300 K", "program": "The DFT code and BoltzTraP2 26.3.1"}, "notes": ["A carrier's mass is the harmonic mean over directions.", "The distance to the next band is the least at one k-point, among the states within 0.1 eV of the edge.", "The moments are held in their order, which a real crystal may have lost at 300 K. Another order, even of nearly the same energy, can halve or double a heavy mass.", "Values are capped at 50 mₑ. A heavier mass is only rough, and the interpolation's noise can make it far too light.", "The calculated cell is nearly 32 copies of a smaller one. That folds the bands, so the next band can be the same one, brought from another wavevector.", "These masses can depend strongly on the U, and with the same U two codes differed by a quarter in one of our tests. Real carriers in such a crystal may hop as small polarons, which are left out.", "The remaining notes are on the crystal's structure and ground state.", "In our tests on oxides, the gap in r²SCAN with a U missed measured ones by 0.5 eV on average, and was about as often too wide as too narrow.", "r²SCAN+U can choose the wrong magnetic order, or give one to a crystal that really has none."], "caution": "Some of these results are doubtful; see the notes after them.", "structure": {"cell": {"a": 4.197, "b": 8.441, "c": 8.437}, "sites": [["Mg", "1a", 0, 0, 0], ["Mg", "1e", 0, 0.5, 0], ["Mg", "2o", 0.5, 0.2494, 0], ["Mg", "2p", 0.5, 0.2463, 0.5], ["Mg", "2s", 0.5, 0, 0.2509], ["Mg", "2t", 0.5, 0.5, 0.2477], ["Mg", "4u", 0, 0.2495, 0.2508], ["Ni", "1c", 0, 0, 0.5], ["Fe", "1g", 0, 0.5, 0.5], ["O", "1b", 0.5, 0, 0], ["O", "1d", 0.5, 0, 0.5], ["O", "1f", 0.5, 0.5, 0], ["O", "1h", 0.5, 0.5, 0.5], ["O", "2m", 0, 0.2491, 0], ["O", "2n", 0, 0.2452, 0.5], ["O", "2q", 0, 0, 0.2484], ["O", "2r", 0, 0.5, 0.2443], ["O", "4v", 0.5, 0.2502, 0.251]], "relaxed_in": "r²SCAN+U (U = 2.4 eV on Ni and 2.5 eV on Fe)", "starting_structure": "a calculated one from the Materials Project"}, "values": {"electron_mass_mₑ": "over 50", "electron_masses_by_direction_mₑ": {"along b": "over 50", "along a": "over 50", "along c": "over 50"}, "electron_density_of_states_mass_mₑ": 20, "effective_density_of_conduction_states_at_300_K_per_cm3": 2.3e+21, "distance_to_the_next_conduction_band_of_its_spin_eV": 0.03, "hole_mass_mₑ": "over 50", "hole_masses_by_direction_mₑ": {"along b": 32, "along c": "over 50", "along a": "over 50"}, "hole_density_of_states_mass_mₑ": 19, "effective_density_of_valence_states_at_300_K_per_cm3": 2e+21, "distance_to_the_next_valence_band_of_its_spin_eV": 0.86}, "ground_state": {"method": "r²SCAN+U", "program": "dft", "energy_above_hull_meV_per_atom": 9, "magnetic_order": "antiferromagnetic"}, "notes_on_the_results": {"notes": ["Electrons: 85 mₑ along b, 100 along a and 270 along c, with a harmonic mean of 120. Their density-of-states mass, with all bands and valleys, is 20.3 mₑ. At the edge's own wavevector, the next band of its spin lies 0.05 eV higher. Among the states within 0.1 eV of the edge, that vertical distance falls to about 0.03 eV.", "Holes: 32.4 mₑ along b, 2000 along c and 6400 along a, with a harmonic mean of 95. Their density-of-states mass, with all bands and valleys, is 18.5 mₑ. At the edge's own wavevector, the next band of its spin lies 1.19 eV lower. Among the states within 0.1 eV of the edge, that vertical distance falls to about 0.86 eV.", "The remaining notes are on the crystal's structure and ground state.", "The lowest calculated mixture of competing phases rests on the fitted energy of Ni, with which that metal's compounds are usually off by 0.1 eV for each of its atoms, and seldom by over 0.3. Alloys and other metal-rich compounds of Ni are left out in r²SCAN+U, and one of them might lower the mixture."], "on_the_method": {"known_error": "We have no test on magnets or on bands as narrow as its electrons' and holes', whose masses depend strongly on the functional and the U, and whose real carriers often hop as small polarons."}}, "run_times": {"this_property": ["r²SCAN+U single point with band energies, 6 runs (64 atoms, 90 k-points, spin-polarised): from 59 s (bands at 24 k-points) to 4.0 min (bands at 160 k-points) on 16 vCPUs (AMD EPYC), summing to 16 min.", "BoltzTraP2, band interpolation and Boltzmann transport (64 atoms, 10 bands, 24 irreducible k-points): 4 s on 4 vCPUs (AMD EPYC).", "Together these used 4.3 vCPU-hours."]}}